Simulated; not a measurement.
{"material": "amorphous Be₀.₇Ta₀.₃O₁.₄₅ on 4H-SiC", "family": "amorphous insulators on GaN and silicon carbide", "design": {"channel": "4H-SiC", "host": "Be", "guest": "Ta", "share": 0.3, "nitrogen": 0}, "what": "one cell of amorphous Be₀.₇Ta₀.₃O₁.₄₅", "formula": "Be37Ta16O77", "method": "Quenched from the melt with the learned potential PET-MAD, which also gave the vibrations, and relaxed with its cell in r²SCAN (our DFT code). The gap with vibrations is from one snapshot, so its difference from the gap at rest is noisy. A gap is at Γ. It passes over one filled level for every 20 anions, and up to as many empty ones that are spread over fewer than ten atoms. The optical permittivity is from r²SCAN in VASP.", "check_against_measurements": {"summary": "Barriers for holes were compared with 18 photoemission values from three groups, mostly of simple oxides on GaN. A change of insulator within one group's values was 0.63 eV off, against 1.03 eV for predicting no change, but among the metal oxides alone it was hardly better than predicting no change. Barriers for electrons failed the same check (1.6 eV off, no better than no change), and oxynitrides, the interface's own dipole and the other properties are unchecked.", "properties": {"barrier for holes": {"bar": "missed, with an error in a change of 0.63 eV, where 0.5 was allowed and predicting no change gives 1.03", "least_change_taken_as_resolved": "0.65 eV"}}, "failed": {"barrier for electrons": "an error in a change of 1.63 eV, against a bar of 0.50 and 1.60 for predicting no change"}}, "known_limit": "Against 12 measured cases on GaN and SiC, ten of this method's conduction edges were within about 0.8 eV, as often high as low. MgO's was about 3 eV too low, and that of an oxide of Al and Ti 1.5 eV too high. So a change in the barrier for electrons between insulators was no better than predicting none.", "caveats": ["By our own rule, a cell is partly crystallised if its cations' strongest Bragg peak is over half a perfect crystal's. Glassy ones have 0.15 to 0.4 of it, and some lie between.", "The hybrid's gaps of these glasses can miss those of real films by about 2 eV either way. Silica's is 9.9 eV against a measured 8.9 (Afanas'ev and Stesmans, 2000), and MgO's barriers on GaN are 2.3 eV for holes and 0.1 for electrons, against a measured 1.2 and 2.8 (Supardan and colleagues, 2019)."], "quench_ps": 14.7, "partly_crystallised": false, "density_g_cm3": 5.355, "optical_permittivity_zz": 3.459, "gap_ev": {"r2scan": 4.189, "hse06": 5.343, "dielectric_dependent_pbe0": 6.5, "dielectric_dependent_pbe0_with_vibrations": 6.149}, "cations": {"Be": {"anions_around": 3.514, "median_bond_angstrom": 1.594}, "Ta": {"anions_around": 6.125, "median_bond_angstrom": 2.003}}, "largest_force_left_ev_angstrom": 0.046, "structure_from_learned_potential": {"lattice_angstrom": [[11.157, 0.0, 0.0], [0.0, 11.157, 0.0], [0.0, 0.0, 11.157]], "sites_fractional": [["O", 0.3098, 0.6112, 0.1993], ["Be", 0.1073, 0.0912, 0.1634], ["Be", 0.0488, 0.7551, 0.8492], ["O", 0.0477, 0.08, 0.8309], ["O", 0.1618, 0.3443, 0.0728], ["O", 0.3778, 0.6447, 0.9565], ["O", 0.7019, 0.59, 0.148], ["O", 0.2194, 0.7866, 0.0688], ["Be", 0.2832, 0.6565, 0.0636], ["O", 0.5263, 0.2715, 0.5305], ["Be", 0.7442, 0.4941, 0.6509], ["O", 0.6383, 0.0222, 0.3029], ["O", 0.6009, 0.4631, 0.6606], ["Ta", 0.1955, 0.1665, 0.562], ["O", 0.1592, 0.9603, 0.2234], ["O", 0.0385, 0.2153, 0.4995], ["O", 0.0337, 0.7559, 0.2223], ["Ta", 0.8912, 0.3201, 0.5541], ["Be", 0.8996, 0.3126, 0.8168], ["O", 0.3556, 0.9243, 0.9192], ["O", 0.5509, 0.6975, 0.5891], ["O", 0.022, 0.9208, 0.4126], ["Ta", 0.6999, 0.9022, 0.8516], ["O", 0.42, 0.3028, 0.7308], ["O", 0.9888, 0.5203, 0.2422], ["Be", 0.1966, 0.4337, 0.9771], ["O", 0.7108, 0.3867, 0.0307], ["O", 0.395, 0.9958, 0.1353], ["Be", 0.6536, 0.106, 0.1933], ["Be", 0.2008, 0.3103, 0.2062], ["Be", 0.9573, 0.0554, 0.9423], ["Ta", 0.3884, 0.6837, 0.6017], ["O", 0.0013, 0.6804, 0.7314], ["O", 0.6953, 0.8628, 0.6734], ["Be", 0.4735, 0.7438, 0.9633], ["O", 0.7365, 0.8189, 0.0266], ["Be", 0.0386, 0.3083, 0.0234], ["Be", 0.4375, 0.8929, 0.7998], ["O", 0.6214, 0.2504, 0.7653], ["Be", 0.3905, 0.5343, 0.8731], ["O", 0.9536, 0.685, 0.4744], ["O", 0.3739, 0.8482, 0.6751], ["Be", 0.72, 0.178, 0.8275], ["Be", 0.1429, 0.8352, 0.1696], ["Be", 0.8006, 0.2791, 0.04], ["O", 0.1884, 0.2505, 0.7175], ["O", 0.4212, 0.9352, 0.3785], ["Ta", 0.5792, 0.4176, 0.4926], ["O", 0.7767, 0.1727, 0.1742], ["Be", 0.077, 0.2319, 0.7997], ["O", 0.1789, 0.0075, 0.6574], ["O", 0.9885, 0.7495, 0.9804], ["O", 0.5116, 0.7693, 0.0915], ["Be", 0.6956, 0.8976, 0.3366], ["O", 0.0082, 0.0943, 0.0627], ["Be", 0.5572, 0.3776, 0.7634], ["Ta", 0.4895, 0.3097, 0.2377], ["Be", 0.8671, 0.8177, 0.9612], ["Be", 0.6752, 0.7284, 0.6355], ["Be", 0.7659, 0.2601, 0.2915], ["O", 0.8959, 0.5376, 0.0232], ["Ta", 0.0175, 0.6167, 0.0967], ["O", 0.3637, 0.094, 0.5944], ["O", 0.3866, 0.4994, 0.5356], ["O", 0.2046, 0.701, 0.5838], ["O", 0.0256, 0.3263, 0.8877], ["O", 0.842, 0.4026, 0.7053], ["O", 0.7495, 0.4276, 0.5056], ["O", 0.7952, 0.1714, 0.5344], ["Be", 0.0856, 0.019, 0.3427], ["Ta", 0.3215, 0.0454, 0.279], ["O", 0.2741, 0.3101, 0.5244], ["O", 0.3863, 0.6983, 0.4191], ["O", 0.1401, 0.4821, 0.6774], ["O", 0.228, 0.1678, 0.1949], ["Be", 0.9222, 0.1559, 0.1613], ["O", 0.4831, 0.0324, 0.786], ["O", 0.6215, 0.0219, 0.9683], ["O", 0.158, 0.5659, 0.0209], ["O", 0.8203, 0.224, 0.9072], ["O", 0.2896, 0.4214, 0.873], ["O", 0.5453, 0.8108, 0.8572], ["O", 0.9932, 0.4543, 0.4995], ["O", 0.7854, 0.8935, 0.4521], ["O", 0.322, 0.3715, 0.273], ["Be", 0.4674, 0.8044, 0.3675], ["O", 0.7712, 0.6315, 0.6542], ["Ta", 0.0708, 0.6068, 0.5829], ["O", 0.597, 0.7893, 0.3218], ["Be", 0.1257, 0.9728, 0.779], ["Be", 0.3097, 0.967, 0.6362], ["O", 0.5033, 0.4787, 0.3464], ["O", 0.8824, 0.3052, 0.35], ["Be", 0.5304, 0.0438, 0.3937], ["O", 0.5445, 0.1763, 0.1343], ["O", 0.3688, 0.5718, 0.7328], ["O", 0.1732, 0.5474, 0.412], ["O", 0.9301, 0.3056, 0.1137], ["O", 0.8077, 0.7624, 0.8396], ["Ta", 0.9283, 0.803, 0.3605], ["Be", 0.3964, 0.3249, 0.8798], ["Be", 0.0135, 0.2346, 0.3576], ["O", 0.4901, 0.4083, 0.1088], ["Ta", 0.5181, 0.1442, 0.6633], ["O", 0.9514, 0.2263, 0.7039], ["Be", 0.9601, 0.0907, 0.7213], ["Be", 0.2393, 0.8529, 0.9487], ["Be", 0.0652, 0.4672, 0.3662], ["O", 0.8619, 0.9585, 0.9163], ["O", 0.144, 0.8539, 0.8455], ["O", 0.3961, 0.2033, 0.9468], ["Ta", 0.2914, 0.4078, 0.6692], ["Be", 0.9623, 0.3768, 0.2339], ["O", 0.4364, 0.1564, 0.3376], ["O", 0.2018, 0.0694, 0.4147], ["Be", 0.8601, 0.6853, 0.7415], ["O", 0.5104, 0.4322, 0.8858], ["Ta", 0.4577, 0.0582, 0.989], ["O", 0.0086, 0.12, 0.2755], ["Ta", 0.3302, 0.5389, 0.3424], ["O", 0.5872, 0.0474, 0.5371], ["Be", 0.7702, 0.5033, 0.067], ["Ta", 0.7687, 0.0058, 0.5817], ["O", 0.7171, 0.0584, 0.7524], ["O", 0.799, 0.8304, 0.2473], ["Ta", 0.6588, 0.747, 0.1591], ["Be", 0.5776, 0.4091, 0.0056], ["O", 0.6403, 0.3095, 0.3242], ["O", 0.9206, 0.9883, 0.6442], ["O", 0.0903, 0.3398, 0.2993]]}, "structure_after_r2scan": {"lattice_angstrom": [[11.371, 0.044, -0.048], [0.044, 11.04, 0.032], [-0.048, 0.032, 11.02]], "sites_fractional": [["O", 0.3028, 0.6094, 0.1972], ["Be", 0.1087, 0.0892, 0.1657], ["Be", 0.0491, 0.7538, 0.8457], ["O", 0.0449, 0.0739, 0.8314], ["O", 0.1591, 0.3444, 0.0729], ["O", 0.3752, 0.6479, 0.9575], ["O", 0.7075, 0.5856, 0.168], ["O", 0.2172, 0.7889, 0.0674], ["Be", 0.279, 0.6577, 0.062], ["O", 0.5258, 0.2745, 0.5277], ["Be", 0.7461, 0.4965, 0.6472], ["O", 0.6379, 0.0226, 0.3013], ["O", 0.6046, 0.4631, 0.6553], ["Ta", 0.1928, 0.1678, 0.5639], ["O", 0.1605, 0.9571, 0.2267], ["O", 0.0379, 0.2127, 0.5008], ["O", 0.0297, 0.7576, 0.2178], ["Ta", 0.8936, 0.3207, 0.5532], ["Be", 0.8988, 0.3159, 0.8163], ["O", 0.3581, 0.9228, 0.9167], ["O", 0.5465, 0.6966, 0.5887], ["O", 0.023, 0.9179, 0.4146], ["Ta", 0.6978, 0.9015, 0.8538], ["O", 0.419, 0.3049, 0.7293], ["O", 0.9904, 0.5198, 0.2419], ["Be", 0.196, 0.4341, 0.9764], ["O", 0.7089, 0.3906, 0.0368], ["O", 0.3934, 0.9955, 0.1351], ["Be", 0.6568, 0.1041, 0.1879], ["Be", 0.2005, 0.309, 0.207], ["Be", 0.9618, 0.0445, 0.9461], ["Ta", 0.3866, 0.6843, 0.5996], ["O", 0.9992, 0.6838, 0.726], ["O", 0.6866, 0.8657, 0.6723], ["Be", 0.4744, 0.7421, 0.9665], ["O", 0.7366, 0.8021, 0.0218], ["Be", 0.038, 0.3085, 0.0229], ["Be", 0.4419, 0.8911, 0.7997], ["O", 0.6182, 0.2503, 0.7633], ["Be", 0.3906, 0.5358, 0.8753], ["O", 0.9524, 0.683, 0.4704], ["O", 0.3755, 0.85, 0.6755], ["Be", 0.7211, 0.1832, 0.8241], ["Be", 0.1397, 0.8339, 0.1682], ["Be", 0.8008, 0.2835, 0.0385], ["O", 0.1856, 0.2501, 0.7212], ["O", 0.4255, 0.9341, 0.3803], ["Ta", 0.5908, 0.4155, 0.4859], ["O", 0.7788, 0.1713, 0.1741], ["Be", 0.073, 0.2313, 0.799], ["O", 0.18, 0.0062, 0.6578], ["O", 0.988, 0.7501, 0.9753], ["O", 0.5153, 0.7632, 0.0961], ["Be", 0.6977, 0.8987, 0.3372], ["O", 0.0114, 0.0935, 0.0636], ["Be", 0.5562, 0.3799, 0.7605], ["Ta", 0.4899, 0.3092, 0.2385], ["Be", 0.8663, 0.8153, 0.9587], ["Be", 0.6688, 0.73, 0.634], ["Be", 0.768, 0.2593, 0.2903], ["O", 0.8906, 0.5416, 0.0257], ["Ta", 0.0162, 0.6172, 0.0938], ["O", 0.3616, 0.0956, 0.5995], ["O", 0.3674, 0.5062, 0.5355], ["O", 0.2044, 0.7072, 0.5826], ["O", 0.0235, 0.3276, 0.8863], ["O", 0.8435, 0.4056, 0.7043], ["O", 0.7567, 0.4313, 0.5009], ["O", 0.7938, 0.1734, 0.534], ["Be", 0.0892, 0.0157, 0.3462], ["Ta", 0.3206, 0.0416, 0.2804], ["O", 0.2706, 0.3112, 0.5254], ["O", 0.387, 0.6981, 0.415], ["O", 0.1415, 0.4886, 0.6818], ["O", 0.2273, 0.1661, 0.1962], ["Be", 0.9236, 0.1545, 0.1608], ["O", 0.4942, 0.0295, 0.7891], ["O", 0.6227, 0.0147, 0.9806], ["O", 0.154, 0.5669, 0.0145], ["O", 0.8164, 0.2341, 0.9044], ["O", 0.2923, 0.4216, 0.8766], ["O", 0.5466, 0.8068, 0.8593], ["O", 0.9978, 0.4526, 0.5013], ["O", 0.7879, 0.894, 0.453], ["O", 0.3226, 0.3703, 0.2724], ["Be", 0.4727, 0.8022, 0.3692], ["O", 0.7678, 0.6355, 0.6497], ["Ta", 0.0745, 0.611, 0.5796], ["O", 0.6018, 0.7886, 0.3282], ["Be", 0.1255, 0.9701, 0.7778], ["Be", 0.3083, 0.9668, 0.6375], ["O", 0.4989, 0.4779, 0.3508], ["O", 0.8843, 0.3044, 0.3486], ["Be", 0.5301, 0.043, 0.3904], ["O", 0.5469, 0.1775, 0.1339], ["O", 0.3711, 0.5713, 0.7341], ["O", 0.1699, 0.551, 0.4095], ["O", 0.9305, 0.3058, 0.1125], ["O", 0.8119, 0.7696, 0.8308], ["Ta", 0.9259, 0.8057, 0.3593], ["Be", 0.3992, 0.3257, 0.8798], ["Be", 0.0145, 0.2328, 0.358], ["O", 0.4885, 0.4112, 0.1094], ["Ta", 0.5136, 0.1455, 0.6612], ["O", 0.9507, 0.2242, 0.7042], ["Be", 0.9558, 0.0867, 0.7235], ["Be", 0.2427, 0.8512, 0.9449], ["Be", 0.0657, 0.4675, 0.3662], ["O", 0.8584, 0.9587, 0.9282], ["O", 0.1466, 0.8494, 0.8425], ["O", 0.3987, 0.2022, 0.9459], ["Ta", 0.2889, 0.4113, 0.6714], ["Be", 0.9644, 0.3766, 0.2332], ["O", 0.4351, 0.1553, 0.3353], ["O", 0.2038, 0.0659, 0.4179], ["Be", 0.8605, 0.6905, 0.7321], ["O", 0.5112, 0.4331, 0.8854], ["Ta", 0.4609, 0.0556, 0.9893], ["O", 0.0109, 0.1174, 0.2773], ["Ta", 0.3252, 0.5373, 0.3427], ["O", 0.5857, 0.0503, 0.537], ["Be", 0.77, 0.5055, 0.0757], ["Ta", 0.7669, 0.007, 0.5835], ["O", 0.7244, 0.0588, 0.7573], ["O", 0.7973, 0.837, 0.2439], ["Ta", 0.6617, 0.7441, 0.1634], ["Be", 0.5779, 0.4107, 0.0075], ["O", 0.643, 0.3109, 0.3232], ["O", 0.9173, 0.9849, 0.6434], ["O", 0.0913, 0.3381, 0.3009]]}, "run_times": ["r²SCAN and HSE06 on the channel's crystal in our DFT code (8 atoms): 8 s on 16 vCPUs (Intel Xeon).", "melt, quench and vibrations of the glass with PET-MAD, 6 runs (130 atoms): 1,464 to 1,588 s each on 4 vCPUs (Intel Xeon).", "r²SCAN relaxation of the glass in our DFT code, 6 runs (130 atoms): 190 to 604 s each on 16 vCPUs (AMD EPYC, Intel Xeon).", "levels of the glass in our DFT code, once with HSE06 and twice with dielectric-dependent PBE0, 6 runs (130 atoms): 199 to 455 s each on 16 vCPUs (AMD EPYC, Intel Xeon).", "melt and quench of the insulator on the channel with PET-MAD, 10 runs (295 atoms): 1,295 to 3,525 s each on 16 vCPUs (AMD EPYC, Intel Xeon).", "r²SCAN relaxation of the stack in our DFT code, 10 runs (391 atoms): 182 to 538 s each on 16 vCPUs (AMD EPYC, Intel Xeon)."]}